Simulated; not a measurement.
{"property": "how strain changes a hop's barrier", "host": "4H-SiC", "formula": "SiC", "defect": "Se on a site of Si paired with a vacancy of Si", "symbol": "Se_Si–v_Si", "method": "Plane-wave PAW DFT, in a supercell of 160 sites with one k-point away from Γ, Gaussian smearing of 0.01 eV and no symmetry, at 0 K and without vibrations, dispersion or spin–orbit coupling. The starts are the lowest form and the highest saddle of the lowest path for long-range travel that a search with elastic bands had found in r²SCAN, without strain and with an older build. That path keeps the vacancy within 4.4 Å of the guest. r²SCAN relaxed the atoms to 0.005 eV/Å without strain, and to 0.01 at each strain of the series. The saddle, to twice those forces, came from a minimum-mode search that tested its curvature and order once but not its ends, and was mostly followed by relaxations across that mode and our own Newton steps along it. HSE06, PBEsol and DD-r²SCAN each moved the atoms again, without strain. Each method has its own lattice and elastic constants, and its cutoff's middle is 450 eV in r²SCAN, 390 eV in HSE06, 390 eV in PBEsol and 450 eV in DD-r²SCAN. DD-r²SCAN is a dielectric-dependent global hybrid on r²SCAN, whose 15.1% of exact exchange is the inverse of r²SCAN's optical permittivity. Each relaxed cell was searched for lower electronic states, with an open shell's net spin held. A strained one starts from the unstrained structure and magnetic order, so another form may come lower under strain. Dipoles come from the stress less the perfect supercell's, averaged over the defect's own symmetry. Charged formation energies have Kumagai and Oba's correction, with r²SCAN's static permittivity and its slope in the strain. Their dipoles take the band edge's own slope, in place of the program's estimated offset. A barrier is a plain difference of energies.", "known_error": "This kind missed its check against measurements. The main methods missed five measured migration volumes, all small, by 93% of their mean size on average. Only one was in a host with a gap, germanium, where r²SCAN has the right sign but over twice the size. No saddle's anisotropy was checked. A migration volume can depend on the supercell's size, mostly in oxides and Ge. In r²SCAN a larger supercell changed 13 of 77 migration volumes by over 10% and 0.5 Å³, with a median of 19% among those. Ten of them were among the 32 in oxides, and two among the five in Ge.", "definitions": "Strain and stress are positive in tension. The conventional cell's a lies along x and its b in the plane of x and y, and tensors are listed as xx, yy, zz, yz, xz and xy. The elastic dipole is minus the formation energy's slope in the strain, with the atoms' chemical potentials fixed. The relaxation volume is that energy's slope in the pressure, where 1 Å³ is 6.24 meV/GPa. It's the crystal's change of volume at a fixed number of sites. An atom's listed neighbours are only its nearest, and may leave out bonds that are over about a tenth longer. So these volumes and the series leave out the new site that a vacancy's atom may take elsewhere, which its formation volume and enthalpy would include. A charged defect's values depend on where its electrons go, and have the Fermi level tied to the valence band's top unless they name the conduction band. Where a strain splits either edge, dipoles and slopes take its mean. The barrier is the saddle's energy over the lowest form's, which needn't lie beside it, and leaves out the defect's formation. The migration dipole is the saddle's less the mean over the lowest form's orientations, and a positive migration volume means that pressure raises the barrier. Under biaxial strain the crystal is a film on the named plane with a free face, and under uniaxial stress a bar along the named direction with free sides, both by linear elasticity. Slopes are for the printed orientation under each equivalent plane or direction. The series takes at each sign the one that lowers the energy most, as if the defect could turn, and does so for the form and the saddle separately, so it gives the easiest copy of this hop, which needn't be enough for long-range travel. The barrier's slopes hold only while a strain splits the lowest form's orientations by less than kT.", "notes": ["Another saddle on the path lay within 0.15 eV of this one, and could become the highest under strain.", "Another form lay within 0.15 eV of the lowest, and could fall below it under strain.", "This charge needn't be the stable one at a given Fermi level.", "The series changes the barrier by more than the margin at which the search met another path's top. No such rival was strained, so at the larger strains this needn't be the barrier to travel.", "Without strain, one such path runs only within one plane, or any equivalent one, and the search found none as low that spreads further.", "All the methods share a supercell and k-point that needn't have the host's symmetry. Where an unpaired electron has nearly equal orbitals to choose from, that can pick one or turn the dipole.", "PBEsol has no value for the saddle, since its spin was shared out differently."], "host_crystal": {"space_group": "P6_3mc", "a_b_c_Å": {"r²SCAN": [3.078, 3.078, 10.077], "HSE06": [3.073, 3.073, 10.056], "PBEsol": [3.078, 3.078, 10.075], "DD-r²SCAN": [3.069, 3.069, 10.048]}, "volume_per_atom_Å3": {"r²SCAN": 10.33, "HSE06": 10.28, "PBEsol": 10.33, "DD-r²SCAN": 10.25}, "bulk_modulus_GPa": {"r²SCAN": 227, "HSE06": 233, "PBEsol": 222, "DD-r²SCAN": 235}, "elastic_constants_in_r²SCAN_GPa": {"C11": 524, "C12": 108, "C13": 51, "C33": 573, "C44": 172, "C66": 208}, "band_gap_eV": {"r²SCAN": 2.61, "HSE06": 3.15, "PBEsol": 2.12, "DD-r²SCAN": 3.51}, "gap_under_pressure_meV_per_GPa": {"r²SCAN": 2.2, "HSE06": 2.4, "PBEsol": 1.1, "DD-r²SCAN": 3.0}}, "lowest_form": {"charge": 1, "net_spin_μB": 1, "structure_in_r²SCAN": {"point_group_within_0.04_Å": "m", "in_words": "One Se has 3 C at 1.94 to 1.96 Å, and lies on a site of Si, which in the perfect crystal has 4 neighbours at a mean 1.89 Å. One C has 3 C at 1.58 Å, and lies 0.45 Å from a site of Si, which in the perfect crystal has 4 neighbours at a mean 1.89 Å. A site of C, which in the perfect crystal has 4 neighbours at a mean 1.89 Å, is empty, with 2 Si at 1.81 to 1.82 Å, 1 Se at 1.84 Å and 1 C at 2.33 Å from its middle. The largest moments, in μB, are 0.48 on C.", "nearest_atoms_Å": ["C 0.00 1.46 1.13", "Se 0.00 -0.72 -1.49", "C 0.00 1.13 2.68", "C -1.35 1.89 0.44", "C 1.35 1.90 0.45", "Si 1.37 -1.69 1.06", "Si -1.37 -1.70 1.06", "C 1.56 0.18 -2.22", "C -1.56 0.18 -2.22", "C 0.00 -2.55 -2.21"]}, "Bader_charges_and_volumes_in_r²SCAN": "Se +0.61 e and 15.7 Å³; C -0.08 e and 9.1 Å³; the perfect host's C -2.89 e and 16.4 Å³; the perfect host's Si +2.89 e and 4.2 Å³", "elastic_dipole_eV": {"r²SCAN": [-24.2, 4.4, -1.7, 3.0, 0.0, 0.0], "HSE06": [-26.1, 3.2, -2.3, 3.2, 0.0, 0.0], "PBEsol": [-23.5, 2.7, -3.4, 3.0, 0.0, 0.0], "DD-r²SCAN": [-25.8, 3.8, -1.7, 3.1, 0.0, 0.0]}, "relaxation_volume_Å3": {"r²SCAN": -5.0, "HSE06": -5.8, "PBEsol": -5.8, "DD-r²SCAN": -5.4}, "relaxation_volume_with_the_Fermi_level_at_the_conduction_band_Å3": {"r²SCAN": -4.7, "HSE06": -5.4, "PBEsol": -5.6, "DD-r²SCAN": -4.9}}, "saddle": {"charge": 1, "net_spin_μB": 1, "structure_in_r²SCAN": {"point_group_within_0.04_Å": "1", "in_words": "One Se has 4 C at 1.91 to 1.94 Å, and lies on a site of Si, which in the perfect crystal has 4 neighbours at a mean 1.89 Å. One Si lies between the sites, with 3 C at 1.77 to 1.98 Å. A site of Si, which in the perfect crystal has 4 neighbours at a mean 1.89 Å, is empty, with 4 C at 1.88 to 2.06 Å from its middle. A site of Si, which in the perfect crystal has 4 neighbours at a mean 1.89 Å, is empty, with 4 C at 1.96 to 2.14 Å from its middle. The largest moments, in μB, are 0.57 on C, -0.48 on C and 0.43 on C.", "nearest_atoms_Å": ["Si 0.01 0.20 0.86", "Se -1.00 -1.24 -1.94", "C 0.33 1.58 -0.20", "C -0.94 0.48 2.47", "C -0.95 -1.30 -0.01", "C 0.54 -0.34 -2.62", "C -1.03 -3.06 -2.61", "C -2.59 -0.35 -2.61", "C 1.94 0.52 2.50", "C 1.97 -1.35 -0.12", "C -2.70 1.51 -0.17", "C 3.74 1.52 -0.17"]}, "Bader_charges_and_volumes_in_r²SCAN": "Se +0.86 e and 13.0 Å³; Si +2.61 e and 5.9 Å³", "elastic_dipole_eV": {"r²SCAN": [-2.7, 15.8, 8.4, -1.6, -0.4, -0.5], "HSE06": [-2.8, 15.4, 7.8, -1.3, -0.5, -0.4], "DD-r²SCAN": [-1.8, 15.7, 8.4, -1.3, -0.5, -0.4]}, "relaxation_volume_Å3": {"r²SCAN": 5.1, "HSE06": 4.7, "DD-r²SCAN": 5.1}, "relaxation_volume_with_the_Fermi_level_at_the_conduction_band_Å3": {"r²SCAN": 5.4, "HSE06": 5.1, "DD-r²SCAN": 5.6}}, "hop": {"largest_moves_between_its_ends": "Si by (3.1, -0.1, 0.0) Å", "barrier_eV": {"r²SCAN": 5.97, "HSE06": 6.56, "DD-r²SCAN": 6.18}, "migration_dipole_eV": {"r²SCAN": [7.3, 25.7, 10.1, -1.6, -0.4, -0.5], "HSE06": [8.7, 26.9, 10.2, -1.3, -0.5, -0.4], "DD-r²SCAN": [9.3, 26.7, 10.1, -1.3, -0.5, -0.4]}, "migration_volume_Å3": {"r²SCAN": 10.1, "HSE06": 10.5, "DD-r²SCAN": 10.4}, "slopes_of_the_barrier": {"meV_per_%_of_biaxial_strain": {"(0 0 1)": {"r²SCAN": -312, "HSE06": -335, "DD-r²SCAN": -342}}, "meV_per_%_of_strain_under_uniaxial_stress": {"[1 0 0]": {"r²SCAN": -14, "HSE06": -23, "DD-r²SCAN": -31}, "[1 1 0]": {"r²SCAN": -175, "HSE06": -184, "DD-r²SCAN": -185}, "[0 1 0]": {"r²SCAN": -186, "HSE06": -191, "DD-r²SCAN": -193}}}, "classical_rates_with_an_assumed_prefactor_of_1e13_per_s": {"at_400_°C": {"log10_of_hops_per_s": {"r²SCAN": -31.7, "HSE06": -36.1, "DD-r²SCAN": -33.3}, "factor_at_1_GPa_of_pressure": {"r²SCAN": 0.34, "HSE06": 0.32, "DD-r²SCAN": 0.32}, "range_of_the_methods_in_decades": 4.4}, "at_1000_°C": {"log10_of_hops_per_s": {"r²SCAN": -10.6, "HSE06": -13.0, "DD-r²SCAN": -11.5}, "factor_at_1_GPa_of_pressure": {"r²SCAN": 0.56, "HSE06": 0.55, "DD-r²SCAN": 0.55}, "range_of_the_methods_in_decades": 2.3}}}, "agreement_of_the_methods": "Each of the defect's volumes and slopes has 3 to 4 methods. Of the 9 that aren't close to zero, they agree on every sign, and their range is a median 9% of the largest size.", "series_in_r²SCAN": {"hydrostatic_pressure": {"volume_change_%": [-1.5, 0.0, 1.5], "pressure_GPa": [3.51, 0.0, -3.3], "lowest_form": {"mean_distance_from_Se_to_its_3_nearest_C_Å": [1.939, 1.949, 1.959]}, "saddle": {"mean_distance_from_Se_to_its_4_nearest_C_Å": [1.915, 1.927, 1.94], "mean_distance_from_an_empty_site_of_Si_to_its_neighbours_less_any_that_has_left_its_site_Å": [1.976, 1.994, 2.01]}, "barrier_eV": [6.188, 5.971, 5.76]}, "biaxial_strain_on_(0 0 1)": {"strain_%": [-2.0, -1.0, 0.0, 1.0, 2.0], "stress_GPa": [-13.58, -6.51, 0.0, 5.98, 11.45], "volume_change_per_unit_strain": 1.82, "lowest_form": {"mean_distance_from_Se_to_its_3_nearest_C_Å": [1.915, 1.931, 1.949, 1.968, 1.99]}, "saddle": {"mean_distance_from_Se_to_its_4_nearest_C_Å": [1.902, 1.914, 1.927, 1.942, 1.956], "mean_distance_from_an_empty_site_of_Si_to_its_neighbours_less_any_that_has_left_its_site_Å": [1.947, 1.971, 1.994, 2.015, 2.036]}, "barrier_eV": [6.587, 6.283, 5.971, 5.664, 5.37]}, "uniaxial_stress_along_[1 0 0]_unless_another_is_named": {"strain_%": [-1.0, 0.0, 1.0], "stress_GPa": [-5.12, 0.0, 4.86], "volume_change_per_unit_strain": 0.73, "lowest_form": {"direction": ["[1 0 0]", null, "[1 1 0]"], "mean_distance_from_Se_to_its_3_nearest_C_Å": [1.942, 1.949, 1.957]}, "saddle": {"direction": ["[1 0 0]", null, "[0 1 0]"], "mean_distance_from_Se_to_its_4_nearest_C_Å": [1.922, 1.927, 1.934], "mean_distance_from_an_empty_site_of_Si_to_its_neighbours_less_any_that_has_left_its_site_Å": [1.983, 1.994, 2.003]}, "barrier_eV": [6.154, 5.971, 5.867]}}, "run_times": ["r²SCAN relaxation and search for lower states of the perfect supercell, in the DFT code (160 atoms): 68 s on 8 vCPUs (AMD EPYC).", "r²SCAN relaxation and search for lower states, in the DFT code (159 atoms): 284 s on 8 vCPUs (AMD EPYC).", "r²SCAN relaxations and searches for lower states under strain of the perfect supercell, in the DFT code, 5 runs (160 atoms): 83 to 167 s each on 8 vCPUs (AMD EPYC).", "r²SCAN relaxations and searches for lower states under strain, in the DFT code (159 atoms): 1,427 s on 8 vCPUs (Intel Xeon).", "r²SCAN saddle search and search for lower states, in the DFT code (159 atoms): 1,096 s on 8 vCPUs (AMD EPYC).", "r²SCAN saddle searches and searches for lower states under strain, in the DFT code (159 atoms): 3,155 s on 8 vCPUs (Intel Xeon).", "HSE06 relaxation and search for lower states of the perfect supercell, in the DFT code (160 atoms): 23 s on one H100.", "HSE06 relaxation and search for lower states, in the DFT code (159 atoms): 485 s on 8 vCPUs (AMD EPYC).", "HSE06 saddle search and search for lower states, in the DFT code (159 atoms): 1,063 s on 8 vCPUs (AMD EPYC).", "PBEsol relaxation and search for lower states of the perfect supercell, in the DFT code (160 atoms): 33 s on 8 vCPUs (AMD EPYC).", "PBEsol relaxation and search for lower states, in the DFT code (159 atoms): 74 s on 8 vCPUs (AMD EPYC).", "PBEsol saddle search and search for lower states, in the DFT code (159 atoms): 142 s on 8 vCPUs (AMD EPYC).", "DD-r²SCAN relaxation and search for lower states of the perfect supercell, in the DFT code (160 atoms): 25 s on one H200.", "DD-r²SCAN relaxation and search for lower states, in the DFT code (159 atoms): 644 s on 8 vCPUs (AMD EPYC).", "DD-r²SCAN saddle search and search for lower states, in the DFT code (159 atoms): 1,649 s on 8 vCPUs (AMD EPYC)."]}